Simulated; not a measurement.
{"formula": "LaCoSeO6", "space_group": "P312", "property": "second-order optical susceptibility", "method": {"name": "r²SCAN perturbation theory to third order, for the electrons at low frequency with the ions held, on the structure from r²SCAN+U (U = 2.3 eV on Co)", "program": "The DFT code, with our own scripts for the figures over directions", "known_error": "In our tests on 17 crystals with gaps over 1.5 eV in r²SCAN, a main entry was typically 15% from the one measured with infrared light and at worst 3 times it, in NaNO₂, and small entries were far rougher."}, "notes": ["The response has local fields but no excitons, and keeps r²SCAN's own gap, which is about 2.4 eV on its k-mesh, though a mesh can miss the band edges.", "d is half of χ⁽²⁾, in Voigt's notation with x along a and z along c. Symmetry, and Kleinman's at low frequency, gives the entries that aren't listed, and all change sign in the inverted crystal.", "A powder's d is Kurtz and Perry's root mean square over orientations, which ignores phase matching. The largest d is a size, without its sign.", "A direction in square brackets is a lattice vector's.", "The remaining notes are on the crystal's structure and ground state.", "In a compound of low-spin Fe, Co or Ni without moments, the gap in r²SCAN+U can be too wide as well as too narrow."], "structure": {"cell": {"a": 4.898, "c": 5.225}, "sites": [["La", "1a", 0, 0, 0], ["Co", "1d", "1/3", "2/3", 0.5], ["Se", "1f", "2/3", "1/3", 0.5], ["O", "6l", 0.383, 0.0144, 0.6968]], "relaxed_in": "r²SCAN+U (U = 2.3 eV on Co)", "starting_structure": "a guess, made by putting other elements into another crystal's structure, and relaxing or resizing it with learned potentials"}, "values": {"powder_d_pm_per_V": 2.35, "largest_d_with_pump_and_harmonic_polarised_alike_pm_per_V": 3.4, "light_polarised_for_that_d": "along [1 −1 0]", "d_pm_per_V": {"d22": 3.4}, "refractive_indices_for_light_polarised": {"across c": 2.247, "along c": 2.03}, "miller_ratio_pm_per_V": 0.045}, "ground_state": {"method": "r²SCAN+U", "program": "dft", "energy_above_hull_meV_per_atom": 38, "magnetic_order": "none"}, "notes_on_the_results": {"notes": ["Miller's ratio is the powder's d over the cube of the mean linear susceptibility. The run bounds its own numerical error at 0.01 pm/V in an entry of d.", "The third order and the refractive indices are calculated without the U, so their gap is usually narrower than the ground state's, and the electrons' response may be too large. With the U the electrons' mean linear susceptibility is 3.49, against 3.74 without it, which by Miller's rule would multiply χ⁽²⁾ by about 0.82. The tests that give the known error had no crystal that needs a U."]}, "run_times": {"this_property": ["r²SCAN DFPT Raman tensors and χ⁽²⁾ with their ground state (9 atoms, 5×5×5 k-mesh, further k-points of its own for the field's response): 28 s on 16 vCPUs (AMD EPYC)."]}}